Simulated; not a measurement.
{"formula": "AgGaSeS", "space_group": "Cc", "property": "surface energy and band edges", "of": {"face": "(1 1 -1)", "terminations": ["Ag, with S at 0.47 Å beneath it as cut", "Se, with Ga at 0.48 Å beneath it as cut"]}, "method": {"name": "r²SCAN on a slab, with HSE06 for the band edges that are marked so", "program": "dft", "known_error": "In our tests on ten faces, ionisation energies were on average 0.4 eV off in HSE06 and 0.8 in r²SCAN, and up to 1.1 and 1.7 too low (MgO), and seven faces' affinities 0.3 and 0.4 eV off on average, and up to 0.9 and 1.2; the surface energy is untested."}, "notes": ["The cut breaks 8.3 Ag–Se (2.66 to 2.70 Å) and 2.8 Ga–S (2.30 Å) bonds per nm², for the two new faces together.", "The slab's two sides differ, so its energy and stress are their means, and any pair of numbers is in the order of the terminations.", "The slab is bare and stoichiometric. A learned potential (PET-OMat) chose its cut and starting positions, from which r²SCAN relaxed it, with its middle held. A reconstruction may have been missed.", "The remaining notes are on the crystal's structure and ground state.", "r²SCAN puts Cu's and Ag's filled d levels too high, so such a compound's gap is typically 0.6 to 1.1 eV too narrow, and can close."], "structure": {"cell": {"a": 8.315, "b": 8.338, "c": 6.71, "beta": 127.41}, "sites": [["Ag", "4a", 0, 0.1449, 0], ["Ga", "4a", 0.0147, 0.3787, 0.5024], ["Se", "4a", 0.1504, 0.1361, 0.746], ["S", "4a", 0.1206, 0.3995, 0.2571]], "relaxed_in": "r²SCAN", "starting_structure": "a calculated one from the Materials Project", "slab": {"atoms": 32, "thickness_A": 20.5, "surface_cell": {"a": 5.89, "b": 6.77, "gamma": 115.3}}}, "values": {"mean_surface_energy_J_per_m2": 0.4, "ionisation_energy_eV": [5.69, 5.8], "electron_affinity_eV": [4.49, 4.61], "ionisation_energy_hse06_eV": [6.09, 6.2], "electron_affinity_hse06_eV": [4.29, 4.4], "mean_tensile_surface_stress_averaged_over_directions_N_per_m": 0.0, "outer_atoms_move_out_from_slab_middle_A": [{"Ag": -0.78}, {"Se": -0.08}]}, "ground_state": {"method": "r²SCAN", "program": "dft", "energy_above_hull_meV_per_atom": 3, "magnetic_order": "none"}, "notes_on_the_results": {"notes": ["Another cut of this face gives 0.43 J/m², as the mean of its two sides."]}, "run_times": {"this_property": ["The learned potential PET-OMat, first guess at the structure, which DFT may not use (8 atoms): 13 s on 4 vCPUs (AMD EPYC).", "The learned potential PET-OMat, screening and relaxations of candidate slabs, 3 runs (at most 128 atoms): from 95 s (1 face) to 7.2 min (13 faces) on 16 vCPUs (AMD EPYC), summing to 10 min.", "r²SCAN relaxation in a fixed cell, 4 runs (24 atoms, 9 k-points, cell with vacuum, 5 steps): 41 to 69 s each on 4 vCPUs (Intel Xeon 6975P-C), summing to 3.6 min.", "r²SCAN single point, 7 runs: from 12 s (8 atoms, 60 k-points) to 49 s (24 atoms, 12 k-points, cell with vacuum) on 4 vCPUs, summing to 3.5 min.", "r²SCAN relaxation in a fixed cell, 8 runs (9 k-points, cell with vacuum): from 13 s (24 atoms, 4 steps) to 62 s (40 atoms, 5 steps) on 16 vCPUs, summing to 3.7 min.", "r²SCAN single point, 11 runs (cell with vacuum): from 12 s (24 atoms, 12 k-points) to 36 s (40 atoms, 9 k-points) on 16 vCPUs, summing to 3.3 min.", "r²SCAN single point, 7 runs (24 atoms, cell with vacuum): from 15 s to 48 s (both of those: 6 k-points) on 4 vCPUs, summing to 3.6 min.", "r²SCAN single point with band energies, 6 runs (cell with vacuum): from 30 s (32 atoms, 12 k-points, bands at 29 k-points) to 94 s (40 atoms, 9 k-points, bands at 20 k-points) on 16 vCPUs, summing to 7.1 min.", "r²SCAN single point with band energies, 2 runs (8 atoms, bands at 1 k-point): 13 s (45 k-points) and 15 s (75 k-points) on 4 vCPUs (Intel Xeon).", "HSE06 single point with band energies (8 atoms, 75 k-points, bands at 3 k-points): 33 s on 16 vCPUs (AMD EPYC).", "HSE06 single point, 6 runs (24 atoms, cell with vacuum): from 23 s (4 k-points) to 1.9 min (6 k-points) on 16 vCPUs, summing to 4.7 min.", "Together these used 8.7 vCPU-hours.", "These runs were for 6 cuts of its faces together."]}}